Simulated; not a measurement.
{"formula": "CsGa3I8", "space_group": "C2/m", "property": "electric field gradients and quadrupole couplings", "method": {"name": "r²SCAN+rVV10", "program": "dft", "known_error": "In our tests on 74 crystals, 83 quadrupole couplings of various elements lay typically 10% from the measured ones, and within 25% four times in five, though small ones can be far off."}, "notes": ["The gradients are for atoms at rest. Vzz is the tensor's principal value of largest size. A coupling is the size of eQVzz/h, for the isotope's tabulated quadrupole moment Q (Stone, IAEA, INDC(NDS)-0833, 2021). A site's number counts its element's sites in the structure's order.", "Spin–orbit coupling is left out, which can move the gradients at and beside I. In our tests it moved some heavy elements' by next to nothing, and Bi's in Bi₂Se₃ by over half.", "The remaining notes are on the crystal's structure and ground state.", "The gap of a halide in r²SCAN+rVV10 is typically 25 to 35% too narrow, by our tests."], "caution": "Some of these results are doubtful; see the notes after them.", "values": {"sites": {"Cs": {"Vzz_1e21_V_per_m2": 6.35, "asymmetry": 0.92, "isotope": "133Cs", "quadrupole_coupling_size_MHz": 0.526, "highest_NQR_line_MHz": 0.103}, "Ga1": {"Vzz_1e21_V_per_m2": -1.37, "asymmetry": 0.21, "isotope": "69Ga", "quadrupole_coupling_size_MHz": 5.68, "highest_NQR_line_MHz": 2.86}, "Ga2": {"Vzz_1e21_V_per_m2": -1.39, "asymmetry": 0.56, "isotope": "69Ga", "quadrupole_coupling_size_MHz": 5.74, "highest_NQR_line_MHz": 3.02}, "I1": {"Vzz_1e21_V_per_m2": 62.7, "asymmetry": 0.28, "Vzz_axis": "towards a neighbouring Ga", "isotope": "127I", "quadrupole_coupling_size_MHz": 1043, "highest_NQR_line_MHz": 308}, "I2": {"Vzz_1e21_V_per_m2": 60.8, "asymmetry": 0.06, "Vzz_axis": "towards a neighbouring Ga", "isotope": "127I", "quadrupole_coupling_size_MHz": 1011, "highest_NQR_line_MHz": 303}, "I3": {"Vzz_1e21_V_per_m2": 54.0, "asymmetry": 0.2, "Vzz_axis": "towards a neighbouring Ga", "isotope": "127I", "quadrupole_coupling_size_MHz": 898, "highest_NQR_line_MHz": 267}}}, "structure": {"cell": {"a": 11.797, "b": 8.373, "c": 11.135, "beta": 99.49}, "sites": [["Cs", "2a", 0, 0, 0], ["Ga", "2c", 0, 0, 0.5], ["Ga", "4i", 0.4152, 0, 0.7238], ["I", "4i", 0.2743, 0, 0.5248], ["I", "4i", 0.3259, 0, 0.9183], ["I", "8j", 0.0488, 0.2555, 0.7276]], "relaxed_in": "r²SCAN+rVV10", "starting_structure": "a calculated one from the Alexandria database"}, "ground_state": {"method": "r²SCAN+rVV10", "program": "dft", "energy_above_hull_meV_per_atom": 58, "magnetic_order": "none"}, "notes_on_the_results": {"notes": ["By Löwdin's projections, I1's p orbital along the axis of Vzz holds 1.43 electrons, and the two across it 1.87 each on average; I2's p orbital along the axis of Vzz holds 1.46 electrons, and the two across it 1.89 each on average; I3's p orbital along the axis of Vzz holds 1.47 electrons, and the two across it 1.85 each on average. These counts move charge from anions to cations, so they compare only between sites with like neighbours, and to about 0.03 electron. In our tests such counts followed large changes of a gradient, but not always those of about 10%.", "Where the asymmetry is near 1, Vzz's sign and axis say little."]}, "run_times": {"this_property": ["r²SCAN+rVV10 single point with electric field gradients (12 atoms, 75 k-points): 24 s on 16 vCPUs (Intel Xeon).", "r²SCAN+rVV10 single point (12 atoms, 75 k-points): 21 s on 16 vCPUs (Intel Xeon).", "Together these used 12 vCPU-minutes."]}}